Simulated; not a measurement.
{"formula": "YCo4Al", "space_group": "F-43m", "property": "plasma frequency and Fermi velocity", "method": {"name": "r²SCAN", "program": "The DFT code and BoltzTraP2 26.3.1", "known_error": "In our tests on 28 metals, its plasma frequencies missed the measured ones by 13% in the median and were mostly too high, most of all in the magnets Fe and FeSn, at 1.7 and 2.6 times the measured."}, "notes": ["BoltzTraP2 interpolated the bands from 560 irreducible k-points. The sums over the Fermi surface are at 300 K, without spin–orbit coupling. The plasma frequency is Drude's, unscreened. All electrons are taken to have one mean free path λ, which isn't calculated. Correlations that make electrons heavier are left out.", "These are the figures of the magnetic order that is given, and can change much with that order.", "The remaining notes are on the crystal's structure and ground state.", "r²SCAN puts the magnetic metals Cr, Fe and Co too low in energy beside many of their compounds, so one that has been made can seem unstable, most of all where that element is among its competing phases.", "r²SCAN can give a metal moments that are too large, or that the real one lacks, and can choose the wrong order."], "caution": "The crystal's structure or ground state is in some doubt; see the notes after the results.", "structure": {"cell": {"a": 6.942}, "sites": [["Y", "4a", 0, 0, 0], ["Co", "16e", 0.6247, 0.6247, 0.6247], ["Al", "4c", 0.25, 0.25, 0.25]], "relaxed_in": "r²SCAN", "starting_structure": "a calculated one from the Alexandria database"}, "values": {"plasma_frequency_eV": 3.2, "rms_fermi_velocity_1e5_m_per_s": 2.2, "resistivity_times_mean_free_path_1e-16_ohm_m2": 11.7, "spin_polarisation_of_current_percent": -22}, "ground_state": {"method": "r²SCAN", "program": "dft", "energy_above_hull_meV_per_atom": 122, "magnetic_order": "ferromagnetic"}, "notes_on_the_results": {"notes": ["The mean plasma frequency is 1.99 eV for the majority spin and 2.50 eV for the minority spin, which add in squares. In these sums the two spins have 0.14 and 0.98 states per eV and atom, with root-mean-square velocities of 3.89 and 1.84 × 10⁵ m/s. With one relaxation time, the current's spin polarisation is 22%, in favour of the minority spin.", "The remaining notes are on the crystal's structure and ground state.", "Another structure of this formula, one from the Materials Project in space group P-6m2, lies 45 meV per atom below the crystal."]}, "run_times": {"this_property": ["r²SCAN single point with band energies, 2 runs (6 atoms, 1,024 k-points, spin-polarised): 35 s (bands at 45 k-points) and 44 s (bands at 104 k-points) on 4 vCPUs (Intel Xeon).", "r²SCAN single point with band energies, 5 runs (6 atoms, 1,024 k-points, spin-polarised): from 24 s (bands at 220 k-points) to 31 s (bands at 320 k-points) on 16 vCPUs (Intel Xeon), summing to 2.2 min.", "BoltzTraP2, band interpolation and Boltzmann transport, 4 runs (6 atoms, 13 bands): from 8 s (45 irreducible k-points) to 14 s (560 irreducible k-points) on 4 vCPUs (AMD EPYC), summing to 41 s.", "Together these used 43 vCPU-minutes."]}}